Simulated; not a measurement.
{"formula": "ZrCoAu", "space_group": "Cmcm", "property": "relaxed structure and formation energy", "method": {"name": "r²SCAN", "program": "our DFT code", "known_error": "On magnetic metals in our tests, it missed measured formation enthalpies by 0.08 eV per atom and volumes by 2% on average. Its competing phases and elements may have used any of our builds. Put on one zero, their energies agreed within 0.13 meV per atom in nine of ten, but about one magnetic run in fifty ended in another state."}, "notes": ["A learned potential took the relaxation's first steps, and DFT finished it. No distortion of lower symmetry was looked for, except any that an order of spins or orbitals brings, so the crystal may be unstable against one.", "The values with spin–orbit coupling rest on a further run, with no atom moved and the spins started along c. All the others leave it out. In our tests on six compounds, our DFT code and VASP differed by 0.01 eV per atom on average in the coupling's effect on the formation energy.", "The hull is built from a list of measured and predicted phases of these elements, in the same method. Most of those were relaxed by a learned potential and then loosely by DFT, which in a few left the potential's cell as it was.", "In our tests the cohesive energies of 22 transition metals missed by 0.4 eV per atom on average, and a compound carries its elements' errors in proportion.", "The states at the Fermi level are averaged over about 0.1 eV.", "The formation energy is relative to ω-Zr (lower in r²SCAN than its usual form), ferromagnetic fcc Co (lower in r²SCAN than its usual form) and fcc Au.", "Our list of phases has no other structure of this formula, so none was compared.", "r²SCAN puts the magnetic metals Cr, Fe and Co too low in energy beside many of their compounds, so one that has been made can seem unstable, most of all where that element is among its competing phases. In our tests, the formation energies of CoSb, Co₂P, Zr₂Co, HfCo₂, FeGe, FeSi and Cr₃Si lay about 0.1 to 0.2 eV per atom above measured ones, but those of Pt's alloys with Cr or Fe (CrPt₃, FePt, FePt₃ and Fe₃Pt) lay about as far below.", "r²SCAN can give a metal moments that are too large, or that the real one lacks, and can choose the wrong order."], "caution": "Some of these results are doubtful; see the notes after them.", "structure": {"cell": {"a": 3.387, "b": 16.419, "c": 3.622}, "sites": [["Zr", "4c", 0, 0.1069, 0.25], ["Co", "4c", 0, 0.4578, 0.25], ["Au", "4c", 0, 0.2956, 0.25]], "relaxed_in": "r²SCAN", "before_relaxation": {"source": "a calculated one from the Alexandria database", "space_group": "Cmcm", "cell": {"a": 3.478, "b": 16.275, "c": 3.581}, "sites": [["Zr", "4c", 0, 0.1013, 0.25], ["Co", "4c", 0, 0.4577, 0.25], ["Au", "4c", 0, 0.2958, 0.25]]}}, "values": {"formation_energy_eV_per_atom": -0.407, "energy_above_hull_meV_per_atom": 51, "cohesive_energy_eV_per_atom": 5.02, "band_gap_eV": 0.0, "states_at_fermi_level_per_eV_per_atom": 0.43, "unenhanced_sommerfeld_coefficient_mJ_per_K2_per_mol_of_atoms": 1.02, "density_g_per_cm3": 11.45, "volume_Å3_per_atom": 16.78, "magnetic_order": "antiferromagnetic", "kind_of_order_is_decided_in_this_method": false, "net_moment_μB_per_formula_unit": 0.0, "formation_energy_with_spin_orbit_eV_per_atom": -0.423, "band_gap_with_spin_orbit_eV": 0.0, "states_at_fermi_level_with_spin_orbit_per_eV_per_atom": 0.43, "dimensions_of_bonding": 3, "is_polar": false, "nearest_neighbours_Å": {"Co–Co": 2.28, "Co–Au": 2.66, "Zr–Co": 2.7}, "neighbours": {"Zr": "6 Co (4 at 2.70 and 2 at 2.98 Å), 5 Au (4 at 2.95 and 1 at 3.10 Å) and 2 Zr at 3.39 Å", "Co": "2 Co at 2.28 Å (105° apart), 1 Au at 2.66 Å and 6 Zr (4 at 2.70 and 2 at 2.98 Å)", "Au": "1 Co at 2.66 Å, 6 Au (4 at 2.90 and 2 at 3.39 Å) and 5 Zr (4 at 2.95 and 1 at 3.10 Å)"}, "lowest_mixture_of_other_formulas": [{"formula": "Zr7Au10", "space_group": "Cmce", "share_of_atoms": 0.567, "formation_energy_eV_per_atom": -0.652, "structure_is_by_analogy": true}, {"formula": "Zr6Co23", "space_group": "Fm-3m", "share_of_atoms": 0.398, "formation_energy_eV_per_atom": -0.195, "structure_is_from": "the Materials Project"}, {"formula": "ZrCo", "space_group": "Pm-3m", "share_of_atoms": 0.035, "formation_energy_eV_per_atom": -0.318, "structure_is_from": "the Materials Project"}], "energy_above_that_mixture_meV_per_atom": 51}, "notes_on_the_results": {"notes": ["The magnetic order is undecided, since the lowest states are too close to rank with confidence."]}, "run_times": {"relaxation_and_ground_state": ["The learned potential PET-OMat, first guess at the structure, which DFT may not use (6 atoms): 10 s on 4 vCPUs (AMD EPYC).", "Our DFT code, r²SCAN single point, 8 runs (6 atoms): from 8 s (432 k-points, light settings) to 24 s (432 k-points, spin-polarised, light settings) on 4 vCPUs (AMD EPYC), summing to 2.1 min.", "Our DFT code, r²SCAN single point, 9 runs (spin-polarised): from 7 s (12 atoms, 216 k-points, light settings) to 34 s (24 atoms, 132 k-points, light settings) on 16 vCPUs (AMD EPYC), summing to 2.5 min.", "Our DFT code, r²SCAN relaxation, 6 runs (spin-polarised): from 15 s (6 atoms, 432 k-points, 6 steps) to 46 s (12 atoms, 594 k-points, 4 steps) on 16 vCPUs (AMD EPYC), summing to 2.5 min.", "Our DFT code, r²SCAN relaxation (6 atoms, 432 k-points, 7 steps): 19 s on 4 vCPUs (AMD EPYC).", "Our DFT code, r²SCAN single point with band energies (12 atoms, 594 k-points, bands at 216 k-points, spin-polarised): 27 s on 16 vCPUs (AMD EPYC).", "Our DFT code, r²SCAN single point with density of states (12 atoms, 98 k-points, 784-point k-mesh for the density of states, spin-polarised): 22 s on 16 vCPUs (AMD EPYC).", "Our DFT code, r²SCAN+SOC single point with density of states (12 atoms, 98 k-points, 784-point k-mesh for the density of states): 72 s on 16 vCPUs (AMD EPYC).", "Together these used 2.0 vCPU-hours."]}}